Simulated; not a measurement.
{"formula": "C8H8Br2O2", "space_group": "P2_1/c", "property": "orbital make-up of the electronic states", "method": {"name": "r²SCAN+rVV10, with Löwdin's projections of the states", "program": "our DFT code", "known_error": "In our tests on 61 crystals, our DFT code and VASP agreed within 0.05 eV on a centre and 1 point on a share nine times in ten, but another choice of orbitals often changes a share by 10 to 60% of itself, and typically moves a centre by 0.1 eV, or by 0.3 for an early metal's d and 0.7 for a metal's p."}, "notes": ["Our DFT code projects the states on free atoms' orbitals, made orthogonal by Löwdin's method, and our own script averages over energy, so counts and shares are approximate.", "A shell's centre is the mean energy of the middle 80% of its filled states, over all its element's atoms, and its marks are the means around their 10% and 90% points. Its count includes its share of the bonds, so a formally empty shell has one too.", "What a shell has below the lowest energy that is counted, as in the 2s bands of N, O and F, is left out, so its count can be short.", "Energies are from the valence-band top, and states are counted down to −12 eV. A shell may have gaps between its marks, so its centre is a mean and needn't be a level. Weight in a distant band can pull a mark far out, and the centre too.", "The shares of the highest filled and the lowest empty state are means over any states that are degenerate with them. Those within 0.3 eV can differ, since a flatter band nearby can outweigh that state.", "The rest of the states lies in shells that aren't named, such as most elements' outer s, or in no orbital, as between the atoms.", "These states are calculated without spin–orbit coupling, which would split Br 4p.", "The remaining notes are on the crystal's structure and ground state.", "In a crystal of molecules, the gap in r²SCAN+rVV10 was typically 35 to 45% narrower than by G₀W₀ in our tests."], "structure": {"cell": {"a": 6.366, "b": 8.321, "c": 10.662, "beta": 126.31}, "sites": [["C", "4e", 0.0949, 0.026, 0.1564], ["C", "4e", 0.1068, 0.5368, 0.8772], ["C", "4e", 0.1152, 0.0777, 0.9386], ["C", "4e", 0.2063, 0.1017, 0.0917], ["H", "4e", 0.0989, 0.0121, 0.6769], ["H", "4e", 0.135, 0.6649, 0.8687], ["H", "4e", 0.2077, 0.1402, 0.8942], ["H", "4e", 0.2255, 0.5011, 0.9988], ["O", "4e", 0.1987, 0.0572, 0.3069], ["Br", "4e", 0.4959, 0.2391, 0.2198]], "relaxed_in": "r²SCAN+rVV10", "starting_structure": "a measured one from the Crystallography Open Database"}, "values": {"filled_shells": {"C 2p": {"electrons_per_atom": 2.7, "centre_eV": -5.56, "lower_mark_eV": -9.3, "upper_mark_eV": -1.6}, "H 1s": {"electrons_per_atom": 0.6, "centre_eV": -5.65, "lower_mark_eV": -9.2, "upper_mark_eV": -3.0}, "O 2p": {"electrons_per_atom": 4.1, "centre_eV": -4.91, "lower_mark_eV": -8.4, "upper_mark_eV": -1.3}, "Br 4p": {"electrons_per_atom": 5.0, "centre_eV": -2.93, "lower_mark_eV": -6.0, "upper_mark_eV": -1.6}}, "shares_within_0.3_eV_of_the_valence_band_top_percent": {"C 2p": 53, "O 2p": 31, "Br 4p": 11, "H 1s": 4, "the rest": 2}, "shares_within_0.3_eV_of_the_conduction_band_bottom_percent": {"C 2p": 86, "Br 4p": 4, "H 1s": 1, "the rest": 9}, "shares_of_the_highest_filled_state_percent": {"C 2p": 53, "O 2p": 27, "Br 4p": 15, "H 1s": 3, "the rest": 2}, "shares_of_the_lowest_empty_state_percent": {"C 2p": 87, "Br 4p": 3, "the rest": 10}}, "ground_state": {"method": "r²SCAN+rVV10", "program": "our DFT code", "energy_above_hull_meV_per_atom": 279, "magnetic_order": "none"}, "notes_on_the_results": {"notes": ["The remaining notes are on the crystal's structure and ground state.", "Its volume ends 6% smaller than in the measured structure from which it began. The calculation leaves out thermal and zero-point expansion."]}, "run_times": {"this_property": ["Our DFT code, r²SCAN+rVV10 single point with density of states (40 atoms, 36 k-points, 441-point k-mesh for the density of states): 48 s on 16 vCPUs (AMD EPYC)."]}}